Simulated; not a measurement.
{"formula": "Sc2Rh3Sn", "space_group": "P-3m1", "property": "electric field gradients and quadrupole couplings", "method": {"name": "r²SCAN", "program": "dft", "known_error": "In our tests on 74 crystals, 83 quadrupole couplings of various elements lay typically 10% from the measured ones, and within 25% four times in five, though small ones can be far off."}, "notes": ["The gradients are for atoms at rest. Vzz is the tensor's principal value of largest size. A coupling is the size of eQVzz/h, for the isotope's tabulated quadrupole moment Q (Stone, IAEA, INDC(NDS)-0833, 2021). A site's number counts its element's sites in the structure's order.", "Spin–orbit coupling is left out, which can move the gradients at and beside Sn. In our tests it moved some heavy elements' by next to nothing, and Bi's in Bi₂Se₃ by over half."], "caution": "Some of these results are doubtful; see the notes after them.", "values": {"sites": {"Sc": {"Vzz_1e21_V_per_m2": 0.67, "asymmetry": 0.0, "Vzz_axis": "along c (towards a neighbouring Rh)", "isotope": "45Sc", "quadrupole_coupling_size_MHz": 3.56, "highest_NQR_line_MHz": 0.763}, "Rh1": {"Vzz_1e21_V_per_m2": -3.17, "asymmetry": 0.0}, "Rh2": {"Vzz_1e21_V_per_m2": 3.61, "asymmetry": 0.0}, "Sn": {"Vzz_1e21_V_per_m2": -4.75, "asymmetry": 0.0}}}, "structure": {"cell": {"a": 4.531, "c": 5.545}, "sites": [["Sc", "2d", "1/3", "2/3", 0.1761], ["Rh", "1a", 0, 0, 0], ["Rh", "2d", "1/3", "2/3", 0.6813], ["Sn", "1b", 0, 0, 0.5]], "relaxed_in": "r²SCAN", "starting_structure": "a calculated one from the Alexandria database"}, "ground_state": {"method": "r²SCAN", "program": "dft", "energy_above_hull_meV_per_atom": 15, "magnetic_order": "none"}, "notes_on_the_results": {"notes": ["At Rh1, Rh2 and Sn, a coarser mesh of k-points may change the gradient by up to a quarter, or by 0.04 × 10²¹ V/m² where it is small."]}, "run_times": {"this_property": ["r²SCAN single point with electric field gradients (6 atoms, 3,888 k-points): 7 s on 16 vCPUs (AMD EPYC).", "r²SCAN single point with electric field gradients (6 atoms, 2,304 k-points): 21 s on 4 vCPUs (AMD EPYC).", "Together these used 3.3 vCPU-minutes."]}}